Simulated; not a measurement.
{"formula": "WRu2Be", "space_group": "Fm-3m", "property": "plasma frequency and Fermi velocity", "method": {"name": "r²SCAN", "program": "The DFT code and BoltzTraP2 26.3.1", "known_error": "In our tests on 28 metals, its plasma frequencies missed the measured ones by 13% in the median and were mostly too high, most of all in the magnets Fe and FeSn, at 1.7 and 2.6 times the measured."}, "notes": ["BoltzTraP2 interpolated the bands from 328 irreducible k-points. The sums over the Fermi surface are at 300 K, without spin–orbit coupling. The plasma frequency is Drude's, unscreened. All electrons are taken to have one mean free path λ, which isn't calculated. Correlations that make electrons heavier are left out."], "values": {"plasma_frequency_eV": 2.61, "rms_fermi_velocity_1e5_m_per_s": 5.81, "resistivity_times_mean_free_path_1e-16_ohm_m2": 42.2}, "structure": {"cell": {"a": 5.944}, "sites": [["W", "4a", 0, 0, 0], ["Ru", "8c", 0.25, 0.25, 0.25], ["Be", "4b", 0.5, 0.5, 0.5]], "relaxed_in": "r²SCAN", "starting_structure": "a calculated one from the Materials Project"}, "ground_state": {"method": "r²SCAN", "program": "dft", "energy_above_hull_meV_per_atom": 0, "magnetic_order": "none"}, "notes_on_the_results": {"notes": ["On their own k-mesh, these sums have 0.10 states per eV and atom at the Fermi level."]}, "run_times": {"this_property": ["r²SCAN single point with band energies, 5 runs (4 atoms, 1,024 k-points): from 4 s (bands at 56 k-points) to 14 s (bands at 320 k-points) on 4 vCPUs (Intel Xeon), summing to 46 s.", "BoltzTraP2, band interpolation and Boltzmann transport, 3 runs (4 atoms, 4 bands): from 7 s (56 irreducible k-points) to 10 s (328 irreducible k-points) on 4 vCPUs (AMD EPYC), summing to 26 s.", "Together these used 4.8 vCPU-minutes."]}}